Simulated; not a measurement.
{"formula": "Ba6MgZn", "space_group": "I4/mmm", "property": "magnetic moments under pressure", "method": {"name": "r²SCAN, from cells of slightly less and more volume with the shape and atoms relaxed, at 0 K", "program": "dft", "known_error": "In our tests of r²SCAN on three strongly magnetic metals, the net moment's fall with pressure was within 12% of the measured one in two of them, but three times too small in YFe₂, and in 29 crystals whose d ln m/d ln V was 1 or more, another meta-GGA found no magnetic order in half, and typically differed by a factor of two in the rest."}, "notes": ["The remaining notes are on the crystal's structure and ground state.", "r²SCAN can give a metal moments that are too large, or that the real one lacks, and can choose the wrong order."], "caution": "Some of these results are doubtful; see the notes after them.", "structure": {"cell": {"a": 6.12, "c": 22.217}, "sites": [["Ba", "4e", 0, 0, 0.2457], ["Ba", "8g", 0, 0.5, 0.0898], ["Mg", "2a", 0, 0, 0], ["Zn", "2b", 0, 0, 0.5]], "relaxed_in": "r²SCAN", "starting_structure": "a calculated one from the Alexandria database"}, "values": {"log_moment_slope_with_log_volume": 0.33, "hydrostatic_bulk_modulus_GPa": 11.1}, "ground_state": {"method": "r²SCAN", "program": "dft", "energy_above_hull_meV_per_atom": 23, "magnetic_order": "antiferromagnetic", "kind_of_order_is_decided_in_this_method": false}, "notes_on_the_results": {"notes": ["With 2% less and more volume (steps of 0.02 in ln V), and the shape and atoms relaxed, in the same magnetic order, the pressure changes by +0.23 and −0.21 GPa, which is a bulk modulus of 11.1 GPa. Each 1% of volume changes a by 0.31% and c by 0.39%.", "The integral of the spin density's size, which is 0.36 μB per atom, changes by −0.74% when squeezed and by +0.57% when stretched, so d ln m/d ln V is 0.33.", "Its elastic constants didn't settle whether the structure is mechanically stable, and these results are for it with its symmetry kept.", "The remaining notes are on the crystal's structure and ground state.", "The magnetic order is undecided, since the orders that were compared may have ended in different structures or states.", "In its magnetic order, a distortion strains the crystal by up to 0.6%, which is averaged out in the structure that is given."]}, "run_times": {"this_property": ["r²SCAN relaxation in a fixed cell, 6 runs (16 atoms, 120 k-points, spin-polarised): from 55 s (1 step) to 95 s (3 steps) on 16 vCPUs (AMD EPYC), summing to 7.5 min."]}}